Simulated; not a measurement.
{"formula": "Fe2O3", "space_group": "Pbcn", "property": "altermagnetism and spin splitting", "method": {"name": "r²SCAN+U (U = 2.5 eV on Fe)", "program": "dft", "known_error": "Its classing of a given order agreed with a second analysis for all 137 antiferromagnets in our tests, and r²SCAN overstated the largest splitting by 40% in the one metal that we set against photoemission (Yang et al., arXiv:2405.12575)."}, "notes": ["In the calculated order, spins are opposed in all of the Fe–Fe pairs at 2.87 Å and in none at 3.04 Å. The real crystal's pattern can be another.", "A mean splitting is over a k-mesh with points where symmetry allows no splitting, which in our tests made it typically 5% too low, and can hide most of a small one.", "The remaining notes are on the crystal's structure and ground state.", "A real form can lie above another if it is made at high pressure or temperature. DFT can also misrank two forms, as r²SCAN puts rutile above anatase, and hcp Co above bcc.", "In our tests on oxides, the gap in r²SCAN with a U missed measured ones by 0.5 eV on average, and was about as often too wide as too narrow.", "r²SCAN+U can choose the wrong magnetic order, or give one to a crystal that really has none."], "values": {"is_altermagnet": true, "largest_spin_moment_within_a_sphere_μB": 3.9, "wave_type": "d", "mean_splitting_in_the_top_1_eV_of_filled_states_eV": 0.043, "mean_splitting_in_the_bottom_1_eV_of_empty_states_eV": 0.016, "largest_splitting_in_those_filled_states_eV": 0.267, "is_clearly_below_other_sorts_of_order": true, "best_other_order_less_best_altermagnet_meV_per_magnetic_atom": 22}, "measured": ["Measured on Fe2O3 (α, corundum, R-3c): ordered moment 5 μB (for Fe)."], "structure": {"cell": {"a": 7.423, "b": 5.07, "c": 5.242}, "sites": [["Fe", "8d", 0.113, 0.2479, 0.0274], ["O", "4c", 0, 0.9527, 0.25], ["O", "8d", 0.1538, 0.393, 0.4001]], "relaxed_in": "r²SCAN+U (U = 2.5 eV on Fe)", "starting_structure": "a calculated one from the Materials Project"}, "ground_state": {"method": "r²SCAN+U", "program": "dft", "energy_above_hull_meV_per_atom": 58, "magnetic_order": "antiferromagnetic"}, "notes_on_the_results": {"notes": ["It is an altermagnet, of d-wave type. No translation or inversion takes one spin's atoms to the other's, but a twofold rotation does. So the two spins' bands are split, with a sign that changes across two surfaces through Γ. Of the orders that were searched, the best that isn't an altermagnet lies 43 meV per Fe higher. That compares the best order of each sort on the structure and k-points of the search's rougher runs, and so leaves out what each gains by relaxing. An order that alternates from cell to cell is no altermagnet. For each of the 7 distinct ways to double the cell, the one that is most like this order was also run, with no atom moved from this order's own relaxed structure. The lowest of those, which alternates across the (100) planes, lies 32 meV per Fe higher. One more start in a doubled cell had only some of the spins alternate. Its cell and atoms were relaxed, after which its last run ends ferrimagnetic, and lies 22 meV per Fe higher. The energy that is given for the best other order counts the lowest of the doubled cells too.", "The splittings leave out spin–orbit coupling, and are between each band and the same band of the other spin at its k-point. The largest splitting found in the top 1 eV of the filled states is 0.27 eV, between −0.90 and −0.64 eV from the valence top, at a point near k = (0.27, 0.38, 0). Bands are paired in order of energy, which understates a splitting where they cross. Here k is in the reciprocal axes of the conventional cell.", "The remaining notes are on the crystal's structure and ground state.", "The crystal lies 58 meV per atom above another structure of this formula, a measured one (COD 2101167) in space group R-3c."]}, "run_times": {"this_property": ["r²SCAN+U single point, 3 runs (spin-polarised): from 3.6 min (20 atoms, 128 k-points) to 9.8 min (40 atoms, 64 k-points) on 4 vCPUs (Intel Xeon), summing to 23 min.", "r²SCAN+U single point, 6 runs (40 atoms, spin-polarised): from 2.2 min to 4.1 min (both of those: 64 k-points) on 16 vCPUs (Intel Xeon), summing to 18 min.", "r²SCAN+U relaxation (40 atoms, 32 k-points, spin-polarised, 8 steps): 9.3 min on 16 vCPUs (Intel Xeon).", "Together these used 8.8 vCPU-hours."]}}